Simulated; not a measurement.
{"formula": "NbFeRh2", "space_group": "P4/mmm", "property": "relaxed structure and formation energy", "method": {"name": "r²SCAN", "program": "dft", "known_error": "On magnetic metals in our tests, it missed measured formation enthalpies by 0.08 eV per atom and volumes by 2% on average. Its competing phases and elements may have used any of our builds. Put on one zero, their energies agreed within 0.13 meV per atom in nine of ten, but about one magnetic run in fifty ended in another state."}, "notes": ["A learned potential took the relaxation's first steps, and DFT finished it. No distortion of lower symmetry was looked for, except any that an order of spins or orbitals brings, so the crystal may be unstable against one.", "The hull is built from a list of measured and predicted phases of these elements, in the same method. Most of those were relaxed by a learned potential and then loosely by DFT, which in a few left the potential's cell as it was.", "In our tests the cohesive energies of 22 transition metals missed by 0.4 eV per atom on average, and a compound carries its elements' errors in proportion.", "The states at the Fermi level are averaged over about 0.1 eV.", "The formation energy is relative to bcc Nb, ferromagnetic bcc Fe and fcc Rh.", "Our list of phases has no other structure of this formula, so none was compared.", "r²SCAN puts the magnetic metals Cr, Fe and Co too low in energy beside many of their compounds, so one that has been made can seem unstable, most of all where that element is among its competing phases. In our tests, the formation energies of CoSb, Co₂P, Zr₂Co, HfCo₂, FeGe, FeSi and Cr₃Si lay about 0.1 to 0.2 eV per atom above measured ones, but those of Pt's alloys with Cr or Fe (CrPt₃, FePt, FePt₃ and Fe₃Pt) lay about as far below.", "r²SCAN can give a metal moments that are too large, or that the real one lacks, and can choose the wrong order."], "values": {"formation_energy_eV_per_atom": -0.395, "energy_above_hull_meV_per_atom": 9, "cohesive_energy_eV_per_atom": 5.89, "band_gap_eV": 0.0, "states_at_fermi_level_per_eV_per_atom": 0.5, "unenhanced_sommerfeld_coefficient_mJ_per_K2_per_mol_of_atoms": 1.17, "density_g_per_cm3": 10.33, "volume_Å3_per_atom": 14.25, "magnetic_order": "ferromagnetic", "kind_of_order_is_decided_in_this_method": true, "net_moment_μB_per_formula_unit": 2.66, "dimensions_of_bonding": 3, "is_polar": false, "nearest_neighbours_Å": {"Fe–Rh": 2.7, "Nb–Rh": 2.7}, "neighbours": {"Nb": "8 Rh at 2.70 Å and 4 Fe at 2.78 Å [cuboctahedron]", "Fe": "8 Rh at 2.70 Å and 4 Nb at 2.78 Å [cuboctahedron]", "Rh": "4 Nb at 2.70 Å, 4 Fe at 2.70 Å and 4 Rh at 2.78 Å [cuboctahedron]"}, "shortest_distances_of_other_pairs_Å": {"Nb–Nb": 3.69, "Fe–Fe": 3.69}, "lowest_mixture_of_other_formulas": [{"formula": "NbRh3", "space_group": "P6_3/mmc", "share_of_atoms": 0.6, "formation_energy_eV_per_atom": -0.582, "structure_is_from": "the Materials Project"}, {"formula": "Fe", "share_of_atoms": 0.25}, {"formula": "Nb2Rh", "space_group": "P4_2/mnm", "share_of_atoms": 0.15, "formation_energy_eV_per_atom": -0.365, "structure_is_from": "Alexandria"}], "energy_above_that_mixture_meV_per_atom": 9}, "structure": {"cell": {"a": 3.931, "c": 3.689}, "sites": [["Nb", "1a", 0, 0, 0], ["Fe", "1c", 0.5, 0.5, 0], ["Rh", "2e", 0, 0.5, 0.5]], "relaxed_in": "r²SCAN", "before_relaxation": {"source": "a calculated one from the Alexandria database", "space_group": "P4/mmm", "cell": {"a": 3.923, "c": 3.762}, "sites": [["Nb", "1a", 0, 0, 0], ["Fe", "1c", 0.5, 0.5, 0], ["Rh", "2e", 0, 0.5, 0.5]]}}, "run_times": {"relaxation_and_ground_state": ["The learned potential PET-OMat, first guess at the structure, which DFT may not use (4 atoms): 5 s on 4 vCPUs (AMD EPYC).", "r²SCAN single point, 2 runs (4 atoms, spin-polarised): 9 s (150 k-points) and 18 s (768 k-points, light settings) on 4 vCPUs (AMD EPYC).", "r²SCAN relaxation (4 atoms, 640 k-points, spin-polarised, 5 steps): 15 s on 4 vCPUs (AMD EPYC).", "r²SCAN relaxation, 4 runs (spin-polarised): from 10 s (8 atoms, 320 k-points, 4 steps) to 24 s (16 atoms, 160 k-points, 5 steps) on 16 vCPUs (AMD EPYC), summing to 62 s.", "r²SCAN single point, 8 runs: from 8 s (4 atoms, 768 k-points, light settings) to 29 s (8 atoms, 784 k-points, spin-polarised) on 4 vCPUs (AMD EPYC), summing to 2.4 min.", "r²SCAN single point, 2 runs (16 atoms, spin-polarised): 15 s (192 k-points, light settings) and 61 s (936 k-points) on 16 vCPUs (AMD EPYC).", "r²SCAN single point with band energies (4 atoms, 3,744 k-points, bands at 333 k-points, spin-polarised): 13 s on 16 vCPUs (AMD EPYC).", "Together these used 53 vCPU-minutes."]}}